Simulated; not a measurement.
{"formula": "AuCd", "space_group": "Pmma", "property": "electric field gradients and quadrupole couplings", "method": {"name": "r²SCAN", "program": "dft", "known_error": "These runs use's own PAW data, which differ from the ground state's."}, "notes": ["The gradients are for atoms at rest. Vzz is the tensor's principal value of largest size. A coupling is the size of eQVzz/h, for the isotope's tabulated quadrupole moment Q (Stone, IAEA, INDC(NDS)-0833, 2021).", "Spin–orbit coupling is left out, which can move the gradients at and beside Au. In our tests it moved some heavy elements' by next to nothing, and Bi's in Bi₂Se₃ by over half."], "caution": "Some of these results are doubtful; see the notes after them.", "structure": {"cell": {"a": 4.764, "b": 3.232, "c": 4.888}, "sites": [["Au", "2e", 0.25, 0, 0.1994], ["Cd", "2f", 0.25, 0.5, 0.7048]], "relaxed_in": "r²SCAN", "starting_structure": "a measured one from the Crystallography Open Database"}, "values": {"sites": {"Au": {"Vzz_1e21_V_per_m2": 1.56, "asymmetry": 0.88, "Vzz_axis": "along c", "isotope": "197Au", "quadrupole_coupling_size_MHz": 20.7, "highest_NQR_line_MHz": 11.6}, "Cd": {"Vzz_1e21_V_per_m2": 0.67, "asymmetry": 0.9}}}, "ground_state": {"method": "r²SCAN", "program": "dft", "energy_above_hull_meV_per_atom": 0, "magnetic_order": "none"}, "notes_on_the_results": {"notes": ["At Au, a coarser mesh of k-points changes the gradient by 14%.", "By Löwdin's projections in the DFT code, Au's d orbitals hold 9.83 electrons, and dxy + dx²−y² − (dxz + dyz)/2 − dz² is 0.00, with z along the axis of Vzz. These counts move charge from anions to cations, so they compare only between sites with like neighbours, and to about 0.03 electron. A positive imbalance makes Vzz more positive, but uneven p orbitals, which aren't counted, often outweigh it.", "The gradient at Au is less sure than the known error says. Those of linear gold(I) were 11 to 38% too small, and those of square-planar gold(III) up to 1.9 mm/s off, most of all where the measured one is near zero.", "At Cd, a coarser mesh of k-points may change the gradient by up to a quarter, or by 0.04 × 10²¹ V/m² where it is small.", "Where the asymmetry is near 1, Vzz's sign and axis say little."]}, "run_times": {"this_property": ["r²SCAN single point with electric field gradients (4 atoms, 13,056 k-points): 29 s on 16 vCPUs (Intel Xeon).", "r²SCAN single point with electric field gradients on a coarser k-mesh as a check (4 atoms, 5,184 k-points): 61 s on 4 vCPUs (Intel Xeon).", "r²SCAN single point (4 atoms, 2,816 k-points): 33 s on 4 vCPUs (AMD EPYC).", "Together these used 14 vCPU-minutes."]}}